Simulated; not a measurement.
{"formula": "Ra2YRuO6", "space_group": "Fm-3m", "property": "refractive index and optical absorption", "method": {"name": "r²SCAN by independent particles, moved to HSE06's gap, without excitons, local fields, phonons or spin–orbit coupling", "program": "dft", "known_error": "We have no test on magnets, and in our tests on 54 other crystals with direct gaps over 1.2 eV, it missed the refractive index measured below the gap by 3% on average."}, "notes": ["Spin–orbit coupling, which is left out, may change the gap and this spectrum.", "The onsets share the error of HSE06's gap. In our one test on a magnet of a 4d or 5d metal HSE06's gap was about 2 eV wider than the measured one, and in 44 magnetic insulators of 3d metals it missed by 0.7 eV on average.", "The remaining notes are on the crystal's structure and ground state.", "Nearly all the compounds of Ra from which the hull is built are copies of like elements' compounds, so a missing competing phase is likelier than usual.", "The magnetic orders were compared without spin–orbit coupling, which is strong on Ru, and can change which is lowest.", "r²SCAN can choose the wrong magnetic order, or give one to a crystal that really has none."], "caution": "Some of these results are doubtful; see the notes after them.", "values": {"refractive_index_at_long_wavelengths": 2.28, "electronic_permittivity": 5.18, "refractive_index_at_589_nm": 2.43, "abbe_number": null, "onset_of_direct_absorption_at_1_per_μm_eV": 2.82, "onset_above_band_gap_eV": 0.58, "onset_of_direct_absorption_at_10_per_μm_eV": 2.93, "direct_absorption_at_589_nm_per_μm": 0, "efficiency_of_an_ideal_solar_cell_0.5_μm_thick_by_direct_absorption_percent": 7.4}, "structure": {"cell": {"a": 8.439}, "sites": [["Ra", "8c", 0.25, 0.25, 0.25], ["Y", "4a", 0, 0, 0], ["Ru", "4b", 0.5, 0.5, 0.5], ["O", "24e", 0.2664, 0, 0]], "relaxed_in": "r²SCAN", "starting_structure": "a guess, made by putting other elements into another crystal's structure, with its cell estimated from like compounds, by learned potentials and a fit to DFT's volumes"}, "ground_state": {"method": "r²SCAN", "program": "dft", "energy_above_hull_meV_per_atom": 0, "magnetic_order": "antiferromagnetic"}, "notes_on_the_results": {"notes": ["Every transition is moved up by 1.22 eV, which makes the least direct gap 2.32 eV, as in HSE06. The band gap in HSE06 is 2.24 eV, and without phonons nothing is absorbed between the two.", "The transition across r²SCAN's least direct gap is weak: its Kane energy 2|p|²/m is 0.03 eV, as a mean over polarisations. That is summed over the 2 transitions within about 0.03 eV of the lowest. The first transition at that point whose mean Kane energy is 1 eV or more lies 2.50 eV higher.", "Direct absorption that is under 1 per μm, but can still matter in a thick piece, begins at the least direct gap of 2.32 eV.", "The polarisations' onsets lie close together: their spread, from where one reaches 1 per μm to where all do, is 0.03 eV.", "Up to 9 eV, the mean ε₂, smoothed by 0.1 eV, has peaks of 4.6 at 3.1 eV, 6.1 at 4.3 eV, 3.8 at 6.6 eV and 6.4 at 8.5 eV.", "The mean index rises by 0.1939 from 656 to 486 nm, for an Abbe number of 7.4, which doesn't count, since the crystal absorbs at or near those wavelengths.", "Sunlight (AM1.5G) offers 9.9 mA/cm² above the band gap of 2.24 eV, of which a film 500 nm thick on a mirror, with no reflection at its front, absorbs 4.2 by direct transitions. With only the radiative loss of a perfect absorber with that gap, a film's efficiency would be 7.4%. That is as uncertain as the absorption near the edge.", "The shift exceeds the gap that it corrects, so the strength of the absorption near the edge is uncertain. Where that absorption is strong, the index is uncertain too, even at long wavelengths. In a magnet one shift for all transitions is crude, and those within an ion's own shell, which colour many such crystals, are missing. Its magnetic order, with its orbitals, has less symmetry than the given structure, and so adds to any difference between polarisations. Domains, or warmth, would average that part out.", "The order of its spins splits polarisations that the given structure makes alike, so the spread of the onsets is unsure, and the birefringence may owe something to that order.", "The remaining notes are on the crystal's structure and ground state.", "Without a U, the gap in r²SCAN of a compound with moments on an open d shell can be several times too narrow."]}, "run_times": {"this_property": ["HSE06 single point with band energies (20 atoms, 18 k-points, bands at 7 k-points, spin-polarised): 44 s on 32 vCPUs (Intel Xeon).", "r²SCAN single point with independent-particle optics, 2 runs (20 atoms, 150 k-points, spin-polarised): 37 s (1 k-point for the optics, 67 empty bands) and 17 min (103 empty bands, k·p interpolation between the k-points) on 16 vCPUs (Intel Xeon).", "Together these used 5.1 vCPU-hours."]}}